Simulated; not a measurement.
{"title": "The residual resistivity of RhAl (CsCl type) with W on sites of Rh, 6.1 for each 100 of all its sites, which is 12% of its Rh sites", "composition, at.%": {"Rh": 43.9, "Al": 50.0, "W": 6.1}, "the perfect crystal": "RhAl (CsCl type), Pm-3m (221)", "series": ["The residual resistivity of RhAl (CsCl type) with W on sites of Rh", "The residual resistivity of RhAl (CsCl type) with defects, about 6 for each 100 of all the crystal's sites", "The residual resistivity of aluminides with W on sites of the other element, about 6 for each 100 of all the crystal's sites"], "method": "The Kubo–Greenwood formula, summed by our own script on the levels and velocities of plane-wave PAW DFT in VASP 6.6.1, in r²SCAN, PBEsol and LDA, all on structures that PBEsol relaxed at 400 eV on 2×2×2 k-points. Each method has one self-consistent run on each cell, on 8 other inequivalent k-points, at 400 eV, with a Gaussian smearing of 0.1 eV and the PBE PAW datasets Al, Rh and W. The runs have no spin, and no moments were tried. A periodic cell conducts perfectly by itself, so each one's conductivity, as a mean over directions, was summed with an added scattering rate η of 0.1 to 0.5 eV (a Lorentzian's half width), and fitted to 1/(ρ + aη) + cη. The result is the cells' mean ρ, and the extrapolation is our own. The atoms are at rest, so it leaves out phonons, as well as grain boundaries, surfaces, spin–orbit coupling and localisation beyond the cell.", "structures found by": "Three supercells of different shapes each had 106 Rh and 106 Al sites. In each, 13 random Rh atoms were replaced by W. Each cell was shaken and relaxed on the learned potential PET-MAD, and PBEsol then relaxed its atoms and its cell. The disorder is frozen in, and wasn't annealed. We didn't calculate whether the crystal would hold so much, or would hold it in this form, so a real film may instead have other defects, clusters or a second phase.", "our tests": "We compared about 680 of our results with about 3 defects for each 100 sites, in PBEsol, with the dilute limit by another method and program, which they needn't match exactly. In hosts with ample carriers, about 530 defects with no spin gave a median of 0.99 times that limit, with four fifths between 0.78 and 1.22 times, and all between 0.3 and 2.5. Another 70 weak scatterers, whose limit is under 5 µΩ·cm, gave 0.8 to 2.3 times, and 34 that were run with spin 0.2 to 1.9. In semimetals and other hosts with few carriers, 46 gave 0.1 to 3.3 times. That leaves out the cases that we call unresolved and ten whose guests lay in another place, and no larger amount was compared. The functionals share these errors, so their spread is no bound on them.", "lab check": "This method narrowly passed its lab check on crystals. r²SCAN (or PBEsol, for three with moments) was off by a factor of 1.32 on average, where our limit for passing is 1.35, against the measured residual resistivities of 21 crystals with 2 to 26% of vacancies or solutes. It gave 0.6 to 1.3 times the measured value, but 3.5 times for one nitride whose perfect crystal is unstable. It put in the right order all ten pairs that differ only in amount, and whose measured values differ by over 20%. None had interstitials or exchanged atoms, and none was of NiAl, TiN, Ru, Mo, Rh or Ir.", "results": {"r²SCAN": {"the residual resistivity, in µΩ·cm": 136, "the same from each cell alone, µΩ·cm": [123, 165, 120], "the same from η of 0.2 to 0.6 eV, µΩ·cm": 145, "the same for the perfect crystal, which should give zero, µΩ·cm": 0.7, "states at the Fermi level, per eV and atom": 0.27, "the perfect crystal's states there": 0.23}, "PBEsol": {"the residual resistivity, in µΩ·cm": 135, "the same from each cell alone, µΩ·cm": [125, 161, 118], "the same from η of 0.2 to 0.6 eV, µΩ·cm": 144, "the same for the perfect crystal, which should give zero, µΩ·cm": 0.7, "states at the Fermi level, per eV and atom": 0.29, "the perfect crystal's states there": 0.25}, "LDA": {"the residual resistivity, in µΩ·cm": 132, "the same from each cell alone, µΩ·cm": [122, 158, 116], "the same from η of 0.2 to 0.6 eV, µΩ·cm": 141, "the same for the perfect crystal, which should give zero, µΩ·cm": 0.7, "states at the Fermi level, per eV and atom": 0.29, "the perfect crystal's states there": 0.25}}, "the methods' range, as % of their mean": 3, "the resistivity over the number of defects for each 100 of all the sites, µΩ·cm": {"r²SCAN": 22, "PBEsol": 22, "LDA": 22}, "the relaxed cells, in PBEsol": {"density, g/cm³": 8.66, "the perfect crystal's density, g/cm³": 8.22, "swelling over the perfect crystal with as many sites, % by volume (unsure by 0.5 points or more)": 2.2, "the largest principal strain of any cell against the perfect crystal, at equal volumes, % (unsure by up to 2 points)": 0.6, "rms move of the atoms from their sites, Å": 0.08, "shortest and typical distance from an atom of the first element to the nearest of the second, Å": {"W–W": [2.46, 3.15], "W–Rh": [2.96, 3.0], "W–Al": [2.52, 2.59], "Rh–Rh": [2.9, 2.96], "Rh–Al": [2.42, 2.55], "Al–Al": [2.75, 2.96]}}, "the first cell": {"vectors, Å": [[-0.005, -11.919, 6.004], [2.994, -5.955, -12.0], [14.99, 2.985, 3.001]], "atoms, Å": [["Al", 4.49, -10.4, -7.48], ["Al", 4.47, -16.39, -4.51], ["Al", 4.48, -13.39, -4.5], ["Al", 4.46, -13.4, -1.53], ["Al", 4.49, -10.41, -4.51], ["Al", 4.51, -10.41, -1.53], ["Al", 4.51, -10.43, 1.51], ["Al", 4.49, -10.48, 4.5], ["Al", 4.48, -7.42, -7.51], ["Al", 4.48, -7.42, -4.5], ["Al", 4.63, -7.44, -1.62], ["Al", 4.61, -7.43, 1.63], ["Al", 4.5, -7.41, 4.5], ["Al", 4.36, -4.47, -7.63], ["Al", 4.36, -4.48, -4.38], ["Al", 4.51, -4.49, -1.49], ["Al", 4.5, -4.48, 1.53], ["Al", 7.49, -10.4, -7.49], ["Al", 4.47, -13.42, 1.51], ["Al", 4.49, -1.52, -1.48], ["Al", 4.48, -1.51, 1.51], ["Al", 7.48, -16.38, -4.49], ["Al", 7.48, -13.4, -4.51], ["Al", 7.49, -13.42, -1.52], ["Al", 7.49, -10.42, -4.52], ["Al", 7.49, -10.42, -1.5], ["Al", 7.49, -10.46, 1.46], ["Al", 7.5, -10.47, 4.57], ["Al", 7.51, -7.42, -7.51], ["Al", 7.53, -7.41, -4.49], ["Al", 7.52, -7.44, -1.5], ["Al", 7.51, -7.46, 1.5], ["Al", 7.52, -7.44, 4.53], ["Al", 10.5, -13.41, -4.52], ["Al", 7.61, -4.45, -7.63], ["Al", 7.62, -4.44, -4.4], ["Al", 7.5, -4.45, -1.47], ["Al", 7.51, -4.47, 1.52], ["Al", 10.49, -10.41, -7.49], ["Al", 7.39, -13.41, 1.4], ["Al", 7.37, -1.5, -1.37], ["Al", 7.51, -1.5, 1.52], ["Al", 10.49, -7.44, -7.49], ["Al", 10.49, -16.38, -4.49], ["Al", 10.5, -13.4, -1.51], ["Al", 10.49, -10.41, -4.51], ["Al", 10.49, -10.42, -1.5], ["Al", 10.5, -10.44, 1.49], ["Al", 10.5, -10.44, 4.51], ["Al", 10.49, -7.43, -4.49], ["Al", 10.49, -7.45, -1.5], ["Al", 10.48, -7.47, 1.51], ["Al", 10.48, -7.47, 4.49], ["Al", 13.49, -13.4, -4.5], ["Al", 10.5, -4.46, -7.51], ["Al", 10.52, -4.44, -4.51], ["Al", 10.52, -4.45, -1.47], ["Al", 10.49, -4.47, 1.52], ["Al", 10.48, -4.47, 4.51], ["Al", 10.61, -1.47, -4.63], ["Al", 10.63, -1.48, -1.36], ["Al", 10.5, -1.49, 1.53], ["Al", 13.49, -7.44, -7.49], ["Al", 10.49, 1.48, 1.5], ["Al", 13.5, -13.39, -1.51], ["Al", 13.48, -10.42, -4.5], ["Al", 13.5, -10.41, -1.52], ["Al", 13.49, -10.41, 1.5], ["Al", 13.48, -10.43, 4.5], ["Al", 13.48, -7.44, -4.5], ["Al", 13.47, -7.45, -1.52], ["Al", 13.47, -7.45, 1.49], ["Al", 13.42, -7.46, 4.49], ["Al", 13.46, -7.47, 7.52], ["Al", 13.49, -4.48, -7.49], ["Al", 13.49, -4.45, -4.49], ["Al", 13.48, -4.46, -1.51], ["Al", 13.48, -4.49, 1.53], ["Al", 13.47, -4.47, 4.49], ["Al", 16.45, -10.41, -4.48], ["Al", 13.51, -1.48, -4.5], ["Al", 13.5, -1.48, -1.52], ["Al", 13.48, -1.49, 1.52], ["Al", 13.47, -1.49, 4.52], ["Al", 13.51, 1.5, 1.46], ["Al", 16.46, -4.48, -7.45], ["Al", 16.48, -13.38, -1.51], ["Al", 16.47, -10.41, -1.52], ["Al", 16.49, -10.41, 1.49], ["Al", 1.5, -13.42, 1.5], ["Al", 16.47, -7.42, -4.49], ["Al", 16.48, -7.43, -1.51], ["Al", 1.49, -10.41, -1.54], ["Al", 1.54, -10.43, 1.53], ["Al", 1.5, -10.48, 4.51], ["Al", 16.48, -4.46, -4.49], ["Al", 16.48, -4.46, -1.51], ["Al", 1.34, -7.46, -1.61], ["Al", 1.38, -7.43, 1.63], ["Al", 4.49, -13.37, -7.51], ["Al", 16.46, -1.48, -4.5], ["Al", 1.48, -4.47, -4.51], ["Al", 1.46, -4.48, -1.51], ["Al", 1.48, -4.47, 1.54], ["Al", 1.5, -1.49, -1.5], ["Al", 4.51, -7.45, -10.48], ["Rh", 17.93, -8.88, -5.95], ["Rh", 3.01, -5.96, -11.98], ["Rh", 2.97, -14.87, -5.98], ["Rh", 2.94, -14.87, -3.01], ["Rh", 2.97, -11.88, -5.99], ["Rh", 2.98, -11.91, -3.03], ["Rh", 3.03, -11.88, -0.02], ["Rh", 3.01, -11.98, 3.01], ["Rh", 2.99, -8.92, -8.94], ["Rh", 2.99, -8.92, -5.99], ["Rh", 2.99, -8.94, -3.03], ["Rh", 3.0, -8.95, 2.98], ["Rh", 2.97, -5.95, -9.01], ["Rh", 2.96, -5.97, -6.0], ["Rh", 2.95, -5.97, -2.99], ["Rh", 2.99, -5.89, 3.01], ["Rh", 2.98, -2.97, -6.01], ["Rh", 2.97, -2.99, -2.98], ["Rh", 3.03, -3.04, 0.02], ["Rh", 3.01, -0.05, 0.01], ["Rh", 5.96, -14.89, -2.99], ["Rh", 5.98, -11.86, -6.02], ["Rh", 5.94, -11.89, -3.02], ["Rh", 5.96, -11.95, -0.04], ["Rh", 5.98, -11.96, 3.02], ["Rh", 6.0, -8.92, -8.98], ["Rh", 6.0, -8.87, -6.0], ["Rh", 6.02, -8.93, -3.05], ["Rh", 6.02, -8.96, -0.05], ["Rh", 6.02, -8.95, 6.03], ["Rh", 5.99, -5.97, -9.01], ["Rh", 6.04, -5.95, -3.0], ["Rh", 6.03, -5.94, 0.0], ["Rh", 6.04, -5.9, 3.02], ["Rh", 5.98, -3.0, -2.97], ["Rh", 5.98, -3.0, 0.05], ["Rh", 6.0, -2.96, 3.02], ["Rh", 5.98, -0.02, 0.06], ["Rh", 9.02, -14.91, -3.01], ["Rh", 9.01, -11.88, -6.03], ["Rh", 9.0, -11.89, 0.02], ["Rh", 9.0, -8.91, -6.0], ["Rh", 9.0, -8.88, -3.01], ["Rh", 9.01, -8.92, -0.01], ["Rh", 9.02, -8.98, 3.0], ["Rh", 9.0, -8.94, 6.01], ["Rh", 9.02, -5.98, -9.02], ["Rh", 9.03, -5.96, -6.0], ["Rh", 9.04, -5.91, -2.96], ["Rh", 9.0, -5.96, 0.02], ["Rh", 9.0, -5.95, 3.01], ["Rh", 9.02, -2.98, -6.01], ["Rh", 9.0, -2.99, 0.05], ["Rh", 8.99, -2.97, 3.02], ["Rh", 9.01, 0.01, 0.05], ["Rh", 11.97, -14.9, -3.0], ["Rh", 11.98, -11.91, -6.01], ["Rh", 12.02, -11.9, -3.01], ["Rh", 12.04, -11.89, -0.03], ["Rh", 12.01, -11.92, 2.99], ["Rh", 11.98, -8.93, -5.99], ["Rh", 11.99, -8.92, -3.01], ["Rh", 11.98, -8.94, -0.02], ["Rh", 11.96, -8.94, 2.98], ["Rh", 11.96, -8.95, 5.96], ["Rh", 11.97, -5.96, -8.98], ["Rh", 11.99, -5.95, -5.99], ["Rh", 12.0, -5.95, -3.0], ["Rh", 11.98, -5.96, 0.0], ["Rh", 11.95, -5.96, 2.98], ["Rh", 11.93, -5.95, 5.98], ["Rh", 12.02, -2.98, -6.03], ["Rh", 12.02, -2.99, -2.99], ["Rh", 12.02, -3.0, 0.05], ["Rh", 11.97, -3.01, 3.02], ["Rh", 12.02, 0.0, 0.02], ["Rh", 11.95, -0.04, 3.02], ["Rh", 14.97, -11.87, -3.0], ["Rh", 14.98, -11.9, -0.01], ["Rh", 14.98, -11.94, 2.99], ["Rh", 14.96, -8.92, -6.0], ["Rh", 14.97, -8.91, -3.02], ["Rh", 14.98, -8.92, -0.06], ["Rh", 15.0, -8.96, 6.01], ["Rh", 14.96, -5.96, -5.96], ["Rh", 14.98, -5.95, -3.0], ["Rh", 14.94, -5.96, -0.06], ["Rh", 14.97, -5.95, 2.98], ["Rh", 14.98, -2.97, -5.95], ["Rh", 14.98, -2.99, -2.99], ["Rh", 14.94, -2.98, -0.04], ["Rh", 14.96, -2.98, 3.0], ["Rh", 14.99, -0.02, -0.04], ["W", 3.0, -8.68, -0.02], ["W", 2.99, -6.21, 0.0], ["W", 5.99, -14.89, -6.02], ["W", 6.05, -8.97, 3.05], ["W", 6.0, -5.71, -6.0], ["W", 5.96, -3.23, -6.02], ["W", 8.99, -11.91, -3.02], ["W", 8.99, -12.15, 3.02], ["W", 9.03, -2.72, -2.96], ["W", 14.99, -14.91, -2.99], ["W", 15.0, -8.92, 3.01], ["W", 14.94, -5.98, 6.04], ["W", 14.98, 0.02, 3.02]]}, "run_times": ["relaxations with the learned potential PET-MAD, and not DFT, 4 runs (212 atoms): 29 to 44 s each on 4 vCPUs (AMD EPYC).", "PBEsol relaxation, in VASP, 4 runs (212 atoms): 643 to 1,910 s each on 32 vCPUs (AMD EPYC, Intel Xeon).", "r²SCAN single point with optical matrix elements, in VASP, 6 runs (212 atoms): 1,139 to 3,276 s each on 32 vCPUs (AMD EPYC, Intel Xeon).", "PBEsol single point with optical matrix elements, in VASP, 6 runs (212 atoms): 793 to 2,283 s each on 32 vCPUs (AMD EPYC, Intel Xeon).", "LDA single point with optical matrix elements, in VASP, 6 runs (212 atoms): 850 to 2,275 s each on 32 vCPUs (AMD EPYC, Intel Xeon)."]}